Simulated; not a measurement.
{"series": "Ions by the loss of vinyl from Si(vinyl)Fₙ, in the gas", "what_changes": "the number of F ligands, n", "about": "These values are gathered from the members' own records, and the series may have further members that aren't given here. A pair of members is compared in the methods that have both. The methods disagree on it if two put it in opposite orders, each by more than any stated margin, and it's otherwise too close to tell if one is within that margin. Signs are counted likewise. A percentage is null where the mean size is within the margin. Agreement between methods doesn't show that they're right.", "quantities": [{"quantity": "the threshold at 0 K of dissociative attachment, with the electron on what is lost, in eV", "methods_and_checks": ["A threshold is the least energy that an electron has to bring for the parts at rest, with no barrier or resonance calculated, and a negative one means that the step gives out energy. Single points in PySCF, in a triple-zeta basis with diffuse functions (quadruple zeta for CCSD(T)), on ωB97X-D3(BJ) structures, with a shared spin–orbit shift and, unless the value is vertical, zero-point energy. A member may never have been made. Each ion has the lowest form that any start reached. Other isomers weren't searched for, and may lie lower. Thresholds of attachment aren't checked against measurements."], "members": [{"member": "e⁻ + Si(vinyl) → Si + C2H3⁻", "ωB97M-V": 2.82, "PBE0-D3(BJ)": 2.94, "r²SCAN-D4": 2.91, "B2GP-PLYP-D3(BJ)": 2.81, "CCSD(T)": 2.74}, {"member": "e⁻ + Si(vinyl)F → SiF + C2H3⁻", "ωB97M-V": 3.02, "PBE0-D3(BJ)": 3.04, "r²SCAN-D4": 2.97, "B2GP-PLYP-D3(BJ)": 3.04, "CCSD(T)": 2.99}, {"member": "e⁻ + Si(vinyl)F2 → SiF2 + C2H3⁻", "ωB97M-V": 1.22, "PBE0-D3(BJ)": 1.7, "r²SCAN-D4": 1.77, "B2GP-PLYP-D3(BJ)": 1.55, "CCSD(T)": 1.39}, {"member": "e⁻ + Si(vinyl)F3 → SiF3 + C2H3⁻", "ωB97M-V": 3.99, "PBE0-D3(BJ)": 3.94, "r²SCAN-D4": 3.83, "B2GP-PLYP-D3(BJ)": 3.99, "CCSD(T)": 3.98}], "agreement": {"margin": 0.05, "all methods": {"on_each_member's_sign": {"agree": 4, "disagree": 0}, "on_each_pair's_order": {"agree": 6, "disagree": 0}}, "PBE0-D3(BJ) against ωB97M-V": {"on_each_member's_sign": {"agree": 4, "disagree": 0}, "on_each_pair's_order": {"agree": 6, "disagree": 0}, "mean_difference": 0.142, "mean_absolute_difference_as_percent_of_the_mean_size": 6.1, "mean_absolute_difference_in_changes_between_members_as_percent_of_their_mean_size": 19.9}, "r²SCAN-D4 against ωB97M-V": {"on_each_member's_sign": {"agree": 4, "disagree": 0}, "on_each_pair's_order": {"agree": 6, "disagree": 0}, "mean_difference": 0.108, "mean_absolute_difference_as_percent_of_the_mean_size": 7.7, "mean_absolute_difference_in_changes_between_members_as_percent_of_their_mean_size": 26.7}, "B2GP-PLYP-D3(BJ) against ωB97M-V": {"on_each_member's_sign": {"agree": 4, "disagree": 0}, "on_each_pair's_order": {"agree": 6, "disagree": 0}, "mean_difference": 0.085, "mean_absolute_difference_as_percent_of_the_mean_size": 3.3, "mean_absolute_difference_in_changes_between_members_as_percent_of_their_mean_size": 12.2}, "CCSD(T) against ωB97M-V": {"on_each_member's_sign": {"agree": 4, "disagree": 0}, "on_each_pair's_order": {"agree": 6, "disagree": 0}, "mean_difference": 0.0125, "mean_absolute_difference_as_percent_of_the_mean_size": 2.6, "mean_absolute_difference_in_changes_between_members_as_percent_of_their_mean_size": 9.0}}}, {"quantity": "the threshold at 0 K of dissociative ionisation, in eV", "methods_and_checks": ["A threshold is the least energy that an electron has to bring for the parts at rest, with no barrier or resonance calculated, and a negative one means that the step gives out energy. Single points in PySCF, in a triple-zeta basis with diffuse functions (quadruple zeta for CCSD(T)), on ωB97X-D3(BJ) structures, with a shared spin–orbit shift and, unless the value is vertical, zero-point energy. A member may never have been made. Each ion has the lowest form that any start reached. Other isomers weren't searched for, and may lie lower. The check that follows covers only the members that are marked as within it. On 16 measured thresholds of dissociative ionisation (of halomethanes, three hydrides and three carbonyls), ωB97M-V is off by a mean of 0.25 eV (2.1%), which passes the limit of 3% that was set beforehand, as do its trends."], "members": [{"member": "e⁻ + Si(vinyl) → Si⁺ + C2H3 + 2 e⁻", "ωB97M-V": 11.41, "PBE0-D3(BJ)": 11.66, "r²SCAN-D4": 11.66, "B2GP-PLYP-D3(BJ)": 11.41, "CCSD(T)": 11.52}, {"member": "e⁻ + Si(vinyl)F → SiF⁺ + C2H3 + 2 e⁻", "ωB97M-V": 10.88, "PBE0-D3(BJ)": 11.09, "r²SCAN-D4": 11.0, "B2GP-PLYP-D3(BJ)": 10.98, "CCSD(T)": 11.02}, {"member": "e⁻ + Si(vinyl)F2 → SiF2⁺ + C2H3 + 2 e⁻", "ωB97M-V": 12.71, "PBE0-D3(BJ)": 12.84, "r²SCAN-D4": 12.68, "B2GP-PLYP-D3(BJ)": 12.78, "CCSD(T)": 12.83}, {"member": "e⁻ + Si(vinyl)F3 → SiF3⁺ + C2H3 + 2 e⁻", "ωB97M-V": 13.7, "PBE0-D3(BJ)": 13.7, "r²SCAN-D4": 13.54, "B2GP-PLYP-D3(BJ)": 13.7, "CCSD(T)": 13.72}], "agreement": {"margin": 0.05, "all methods": {"on_each_member's_sign": {"agree": 4, "disagree": 0}, "on_each_pair's_order": {"agree": 6, "disagree": 0}}, "PBE0-D3(BJ) against ωB97M-V": {"on_each_member's_sign": {"agree": 4, "disagree": 0}, "on_each_pair's_order": {"agree": 6, "disagree": 0}, "mean_difference": 0.147, "mean_absolute_difference_as_percent_of_the_mean_size": 1.2, "mean_absolute_difference_in_changes_between_members_as_percent_of_their_mean_size": 8.5}, "r²SCAN-D4 against ωB97M-V": {"on_each_member's_sign": {"agree": 4, "disagree": 0}, "on_each_pair's_order": {"agree": 6, "disagree": 0}, "mean_difference": 0.045, "mean_absolute_difference_as_percent_of_the_mean_size": 1.1, "mean_absolute_difference_in_changes_between_members_as_percent_of_their_mean_size": 14.1}, "B2GP-PLYP-D3(BJ) against ωB97M-V": {"on_each_member's_sign": {"agree": 4, "disagree": 0}, "on_each_pair's_order": {"agree": 6, "disagree": 0}, "mean_difference": 0.0425, "mean_absolute_difference_as_percent_of_the_mean_size": 0.3, "mean_absolute_difference_in_changes_between_members_as_percent_of_their_mean_size": 3.8}, "CCSD(T) against ωB97M-V": {"on_each_member's_sign": {"agree": 4, "disagree": 0}, "on_each_pair's_order": {"agree": 6, "disagree": 0}, "mean_difference": 0.0975, "mean_absolute_difference_as_percent_of_the_mean_size": 0.8, "mean_absolute_difference_in_changes_between_members_as_percent_of_their_mean_size": 3.8}}}, {"quantity": "the threshold at 0 K of dissociative attachment, with the electron on what remains, in eV", "methods_and_checks": ["A threshold is the least energy that an electron has to bring for the parts at rest, with no barrier or resonance calculated, and a negative one means that the step gives out energy. Single points in PySCF, in a triple-zeta basis with diffuse functions (quadruple zeta for CCSD(T)), on ωB97X-D3(BJ) structures, with a shared spin–orbit shift and, unless the value is vertical, zero-point energy. A member may never have been made. Each ion has the lowest form that any start reached. Other isomers weren't searched for, and may lie lower. Thresholds of attachment aren't checked against measurements."], "members": [{"member": "e⁻ + Si(vinyl) → Si⁻ + C2H3", "ωB97M-V": 2.24, "PBE0-D3(BJ)": 2.02, "r²SCAN-D4": 1.84, "B2GP-PLYP-D3(BJ)": 2.16, "CCSD(T)": 2.01}, {"member": "e⁻ + Si(vinyl)F → SiF⁻ + C2H3", "ωB97M-V": 2.98, "PBE0-D3(BJ)": 2.62, "r²SCAN-D4": 2.41, "B2GP-PLYP-D3(BJ)": 2.87, "CCSD(T)": 2.83}, {"member": "e⁻ + Si(vinyl)F2 → SiF2⁻ + C2H3", "ωB97M-V": 1.72, "PBE0-D3(BJ)": 1.77, "r²SCAN-D4": 1.74, "B2GP-PLYP-D3(BJ)": 1.88, "CCSD(T)": 1.81}, {"member": "e⁻ + Si(vinyl)F3 → SiF3⁻ + C2H3", "ωB97M-V": 2.15, "PBE0-D3(BJ)": 2.17, "r²SCAN-D4": 2.13, "B2GP-PLYP-D3(BJ)": 2.28, "CCSD(T)": 2.26}], "agreement": {"margin": 0.05, "all methods": {"on_each_member's_sign": {"agree": 4, "disagree": 0}, "on_each_pair's_order": {"agree": 5, "disagree": 1}}, "PBE0-D3(BJ) against ωB97M-V": {"on_each_member's_sign": {"agree": 4, "disagree": 0}, "on_each_pair's_order": {"agree": 5, "disagree": 1}, "mean_difference": -0.128, "mean_absolute_difference_as_percent_of_the_mean_size": 7.2, "mean_absolute_difference_in_changes_between_members_as_percent_of_their_mean_size": 38.0}, "r²SCAN-D4 against ωB97M-V": {"on_each_member's_sign": {"agree": 4, "disagree": 0}, "on_each_pair's_order": {"agree": 5, "disagree": 1}, "mean_difference": -0.242, "mean_absolute_difference_as_percent_of_the_mean_size": 11.1, "mean_absolute_difference_in_changes_between_members_as_percent_of_their_mean_size": 55.6}, "B2GP-PLYP-D3(BJ) against ωB97M-V": {"on_each_member's_sign": {"agree": 4, "disagree": 0}, "on_each_pair's_order": {"agree": 5, "disagree": 1}, "mean_difference": 0.025, "mean_absolute_difference_as_percent_of_the_mean_size": 5.3, "mean_absolute_difference_in_changes_between_members_as_percent_of_their_mean_size": 26.4}, "CCSD(T) against ωB97M-V": {"on_each_member's_sign": {"agree": 4, "disagree": 0}, "on_each_pair's_order": {"agree": 5, "disagree": 1}, "mean_difference": -0.045, "mean_absolute_difference_as_percent_of_the_mean_size": 6.4, "mean_absolute_difference_in_changes_between_members_as_percent_of_their_mean_size": 32.6}}}]}